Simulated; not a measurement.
{"formula": "Li3RhNp2Se6", "space_group": "C2/m", "property": "orbital make-up of the electronic states", "method": {"name": "r²SCAN, with Löwdin's projections of the states", "program": "our DFT code", "known_error": "In our tests on 61 crystals, our DFT code and VASP agreed within 0.05 eV on a centre and 1 point on a share nine times in ten, but another choice of orbitals often changes a share by 10 to 60% of itself, and typically moves a centre by 0.1 eV, or by 0.3 for an early metal's d and 0.7 for a metal's p."}, "notes": ["Our DFT code projects the states on free atoms' orbitals, made orthogonal by Löwdin's method, and our own script averages over energy, so counts and shares are approximate.", "A shell's centre is the mean energy of the middle 80% of its filled states, over all its element's atoms, and its marks are the means around their 10% and 90% points. Its count includes its share of the bonds, so a formally empty shell has one too.", "Energies are from the valence-band top, and states are counted down to −12 eV, or −17 for Np 6d and Se 4p. A shell may have gaps between its marks, so its centre is a mean and needn't be a level. Weight in a distant band can pull a mark far out, and the centre too.", "In reality the 5f states of Np are much changed by spin–orbit coupling and by correlation, which are left out, so their figures are only a rough guide.", "The shares of the highest filled and the lowest empty state are means over any states that are degenerate with them. Those within 0.3 eV can differ, since a flatter band nearby can outweigh that state.", "The rest of the states lies in shells that aren't named, such as most elements' outer s, or in no orbital, as between the atoms. Most metals' empty p shells aren't projected on, so their neighbours' counts and shares take in part of that weight.", "The d shell of Np is wide enough to take in part of the neighbours' states, so its weight in the filled states can be too high.", "These states are calculated without spin–orbit coupling, which would split Se 4p, and could mix or swap the make-up of the band edges.", "The remaining notes are on the crystal's structure and ground state.", "A partly filled 5f shell has several states in r²SCAN, and a calculation can end in one that is up to 0.1 eV per atom above the lowest, with another gap and another ranking of the magnetic orders.", "The ground state's moments on neptunium are the spins alone, without the orbital moments that spin–orbit coupling brings. The real moments on neptunium, and their order, may be quite different, or they may vanish.", "r²SCAN puts the filled 5f levels of neptunium too high and the empty ones too low, so the real gap may be much wider than r²SCAN's.", "The ground state's two gaps alone don't show whether spin–orbit coupling has inverted the bands.", "With spin–orbit coupling a gap in r²SCAN is usually too narrow, unless the bands are inverted, so it needn't be nearer the real one than the gap without.", "r²SCAN can choose the wrong magnetic order, or give one to a crystal that really has none."], "caution": "The crystal's structure or ground state is in some doubt; see the notes after the results.", "values": {"filled_shells": {"Rh 4d": {"electrons_per_atom": 8.0, "centre_eV": -2.75, "lower_mark_eV": -4.5, "upper_mark_eV": -1.3}, "Np 6d": {"electrons_per_atom": 2.0, "centre_eV": null, "lower_mark_eV": null, "upper_mark_eV": -1.8}, "Np 5f": {"electrons_per_atom": 4.2, "centre_eV": -0.7, "lower_mark_eV": -2.0, "upper_mark_eV": -0.3}, "Se 4p": {"electrons_per_atom": 4.7, "centre_eV": -3.19, "lower_mark_eV": -4.7, "upper_mark_eV": -1.6}}, "shares_within_0.3_eV_of_the_valence_band_top_percent": {"Np 5f": 74, "Se 4p": 19, "Np 6d": 3, "Rh 4d": 3, "the rest": 2}, "shares_within_0.3_eV_of_the_conduction_band_bottom_percent": {"Rh 4d": 36, "Se 4p": 33, "Np 5f": 12, "Np 6d": 9, "the rest": 10}, "shares_of_the_highest_filled_state_percent": {"Np 5f": 66, "Se 4p": 31, "Np 6d": 2, "the rest": 1}, "shares_of_the_lowest_empty_state_percent": {"Rh 4d": 34, "Se 4p": 28, "Np 5f": 15, "Np 6d": 12, "the rest": 12}, "other_spins_edge_below_the_valence_band_top_eV": 1.07, "other_spins_edge_above_the_conduction_band_bottom_eV": 0.16, "top_and_bottom_have_opposite_spins": false}, "structure": {"cell": {"a": 6.987, "b": 11.852, "c": 6.87, "beta": 108.67}, "sites": [["Li", "2a", 0, 0, 0], ["Li", "4g", 0, 0.3563, 0], ["Rh", "2d", 0, 0.5, 0.5], ["Np", "4h", 0, 0.1739, 0.5], ["Se", "4i", 0.2769, 0, 0.7336], ["Se", "8j", 0.2325, 0.3529, 0.7503]], "relaxed_in": "r²SCAN", "starting_structure": "a calculated one from the Alexandria database"}, "ground_state": {"method": "r²SCAN", "program": "our DFT code", "energy_above_hull_meV_per_atom": 73, "magnetic_order": "ferromagnetic", "kind_of_order_is_decided_in_this_method": false}, "notes_on_the_results": {"notes": ["Part of Np 6d lies far down, among the s bands, which pull its lower mark down to −13.2 eV, and can pull its centre too, which comes out at −4.60 eV, so neither is given as a value.", "The remaining notes are on the crystal's structure and ground state.", "The magnetic order is undecided, since the lowest states are too close to rank with confidence.", "The gap depends on the order: in r²SCAN and on the same k-points, another state, with opposed spins and no net moment, has a gap that is 0.09 eV wider."]}, "run_times": {"this_property": ["Our DFT code, r²SCAN single point with density of states (12 atoms, 5×5×5 k-mesh, 900-point k-mesh for the density of states, spin-polarised): 11 min on 16 vCPUs (Intel Xeon)."]}}